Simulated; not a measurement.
{"formula": "CsTlMgBr6", "space_group": "P312", "property": "effective masses", "method": {"name": "r²SCAN+rVV10 without spin–orbit coupling or phonons, as the bare bands' conductivity masses, averaged over each edge's carriers at 300 K", "program": "The DFT code and BoltzTraP2 26.3.1", "known_error": "We have no test on bands as narrow as its holes', whose masses depend strongly on the functional, and whose real carriers often hop as small polarons, while in our tests the electrons' masses of 12 semiconductors were 8% off HSE06's."}, "notes": ["A carrier's mass is the harmonic mean over directions.", "The distance to the next band is the least at one k-point, among the states within 0.1 eV of the edge.", "A density-of-states mass gives the effective density of states at 300 K, and can lie under the conductivity mass where a band isn't parabolic.", "Spin–orbit coupling on its heavy atoms can change the masses markedly.", "Spin–orbit coupling splits a degenerate valence top, and can make the holes' density-of-states mass lighter.", "Values are capped at 50 mₑ. A heavier mass is only rough, and the interpolation's noise can make it far too light.", "The remaining notes are on the crystal's structure and ground state.", "The gap of a halide in r²SCAN+rVV10 is typically 25 to 35% too narrow, by our tests.", "With spin–orbit coupling a gap in r²SCAN+rVV10 is usually too narrow, so it needn't be nearer the real one than the gap without."], "values": {"electron_mass_mₑ": 1.1, "electron_masses_by_direction_mₑ": {"in the ab plane": 1.0, "along c": 1.4}, "electron_density_of_states_mass_mₑ": 0.97, "effective_density_of_conduction_states_at_300_K_per_cm3": 2.4e+19, "conduction_bottom_at": "Γ", "distance_to_the_next_conduction_band_eV": 3.35, "hole_mass_mₑ": 3.3, "hole_masses_by_direction_mₑ": {"in the ab plane": 2.2, "along c": "over 50"}, "hole_density_of_states_mass_mₑ": 14, "effective_density_of_valence_states_at_300_K_per_cm3": 1.3e+21, "valence_top_at": "A", "distance_to_the_next_valence_band_eV": 0.0}, "structure": {"cell": {"a": 6.959, "c": 8.138}, "sites": [["Cs", "1a", 0, 0, 0], ["Tl", "1d", "1/3", "2/3", 0.5], ["Mg", "1f", "2/3", "1/3", 0.5], ["Br", "6l", 0.3705, 0.0101, 0.307]], "relaxed_in": "r²SCAN+rVV10", "starting_structure": "a calculated one from the Alexandria database"}, "ground_state": {"method": "r²SCAN+rVV10", "program": "dft", "energy_above_hull_meV_per_atom": 47, "magnetic_order": "none"}, "notes_on_the_results": {"notes": ["The valence band comes within 0.02 eV of its top at Γ too.", "Holes, whose edge lies at A: 2.22 mₑ in the ab plane and 150 along c, with a harmonic mean of 3.31. Their band comes within 0.02 eV of that edge at Γ, where the gap counts as direct. Their density-of-states mass, with all bands and valleys, is 14.0 mₑ. Two bands meet at the edge, to within 5 meV."]}, "run_times": {"this_property": ["r²SCAN+rVV10 single point with band energies, 3 runs (9 atoms, 48 k-points): from 13 s (bands at 1 k-point) to 28 s (bands at 33 k-points) on 4 vCPUs (Intel Xeon), summing to 59 s.", "r²SCAN+rVV10 single point with band energies, 4 runs (9 atoms, 48 k-points): from 7 s (bands at 257 k-points) to 12 s (bands at 320 k-points) on 16 vCPUs, summing to 41 s.", "BoltzTraP2, band interpolation and Boltzmann transport (9 atoms, 8 bands, 452 irreducible k-points): 15 s on 4 vCPUs (AMD EPYC).", "Together these used 16 vCPU-minutes."]}}